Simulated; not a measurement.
{"formula": "BaGeAs2", "space_group": "I-42d", "property": "piezoelectric response", "method": {"name": "r²SCAN+rVV10, from the Berry phases and stresses of strained cells, the Born charges and the vibrations at Γ, at 0 K, with the response to a field in r²SCAN", "program": "dft", "known_error": "In our tests of r²SCAN on three crystals like wurtzite, d₃₃ was 2 to 20% from the measured one, and a soft crystal's coefficients, or those whose electrons' and atoms' parts largely cancel, can be much further off."}, "notes": ["The coefficients are the independent ones of one domain, in Voigt's notation, with x along a and y in the plane of a and b. e is for a held strain, and d for a free crystal. Both change sign in the inverted crystal."], "caution": "The crystal's structure or ground state is in some doubt; see the notes after the results.", "values": {"largest_longitudinal_e_C_per_m2": 0.44, "largest_longitudinal_d_pC_per_N": 9.5, "largest_shear_d_pC_per_N": 29.5, "size_of_hydrostatic_d_pC_per_N": 0.0, "largest_longitudinal_g_mV_m_per_N": 55.6, "largest_thickness_coupling_k2_percent": 1.8, "largest_shear_thickness_coupling_k2_percent": 6.2, "largest_clamped_film_e31f_C_per_m2": 0.86, "largest_harvesting_figure_GPa": 4.7, "e_C_per_m2": {"e14": 0.18, "e36": 0.77}, "d_pC_per_N": {"d14": 9.8, "d36": 29.5}, "elastic_constants_GPa": {"C11": 98.8, "C12": 47.7, "C13": 27.4, "C33": 49.4, "C44": 18.3, "C66": 26.2}}, "structure": {"cell": {"a": 7.458, "c": 8.034}, "sites": [["Ba", "4a", 0, 0, 0], ["Ge", "4b", 0, 0, 0.5], ["As", "8d", 0.3405, 0.25, 0.125]], "relaxed_in": "r²SCAN+rVV10", "starting_structure": "a calculated one from the Alexandria database"}, "ground_state": {"method": "r²SCAN+rVV10", "program": "dft", "energy_above_hull_meV_per_atom": 43, "magnetic_order": "none"}, "notes_on_the_results": {"notes": ["The longitudinal e is largest in size along (x, y, z) = (0.58, 0.58, 0.58), at +0.44 C/m². Of that, −0.36 comes from the electrons with the atoms held, and +0.80 from the atoms' shifts.", "A plate's most nearly longitudinal thickness vibration has a coupling k² of up to 1.8%, with the plate's normal along (x, y, z) = (0.51, 0.51, 0.69). Along it, the static permittivity with the cell held is 17.8, and the stiffness against stretching is 70 GPa. A shear thickness vibration's k² is up to 6.2%, with the normal along (x, y, z) = (0.66, 0.00, 0.75). Its motion is along (x, y, z) = (0.00, 1.00, 0.00), with an e of 0.47 C/m² in size and a stiffness at zero field of 21.7 GPa. The static permittivity along that normal is 17.6.", "In a film that its substrate holds in the plane, the transverse coefficient e₃₁,f, which is the charge on its faces for a stretch in the plane, is up to 0.86 C/m² in size, with the film's normal along (x, y, z) = (0.35, 0.35, 0.87). With that normal, e₃₁,f is −0.86 C/m² for a stretch along (x, y, z) = (0.71, −0.71, 0.00), against +0.19 for one across that. Of the −0.86, +0.39 comes from the electrons with the atoms held, and −1.25 from the atoms' shifts. The harvesting figure e₃₁,f²/ε is up to 4.7 GPa, with the normal along (x, y, z) = (0.32, 0.32, 0.89), where the film's relative permittivity is 17.6.", "In size, the largest longitudinal d is 9.5 pC/N, along (x, y, z) = (0.58, 0.58, 0.58). The largest voltage coefficient g of a plate with electrodes on its faces, which is d over the free crystal's permittivity, both along its normal, is 55.6 mV m/N, along (x, y, z) = (0.58, 0.58, 0.58). The largest shear coefficient of any cut is 29.5 pC/N in size, with the field along c, and the shear in the plane normal to the field. The crystal isn't polar, so an equal pressure on all sides gives no polarisation.", "The remaining notes are on the crystal's structure and ground state.", "In r²SCAN+rVV10, a gap as narrow as this crystal's is often half the real one, or less."]}, "run_times": {"this_property": ["r²SCAN+rVV10 finite-difference Γ-point phonons with their ground state (8 atoms, 192 k-points): 3.0 min on 16 vCPUs (Intel Xeon).", "r²SCAN DFPT permittivity and Born charges with their ground state (8 atoms, 192 k-points, 8×8×8 k-mesh for the density and further k-points of its own for the field's response): 2.6 min on 16 vCPUs (Intel Xeon).", "r²SCAN+rVV10 single point with Berry-phase polarisation, 3 runs (8 atoms, 7×7×7 k-mesh): 39 to 55 s each on 4 vCPUs (Intel Xeon), summing to 2.4 min.", "r²SCAN+rVV10 single point with Berry-phase polarisation, 2 runs (8 atoms, 7×7×7 k-mesh): 11 to 27 s each on 16 vCPUs.", "Together these used 1.8 vCPU-hours."]}}